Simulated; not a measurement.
{"formula": "Ba2P2TeO9", "space_group": "P-1", "property": "point defect", "of": {"defect": "Sb on Te's site"}, "method": {"name": "HSE06 supercell at one k-point, with the atoms held where r²SCAN left them after a search in PBEsol, and corrected for its size", "program": "VASP 6.6.1, with our DFT code for the band gap and the permittivities, and pydefect 0.10.1 for the correction", "known_error": "Twenty donors' levels were 0.13 eV from measured ones on average, but the eight deeper than 0.1 eV were 0.3 off and the worst 1.2; it binds localised holes less deeply than our study in r²SCAN, by up to 2 eV in the widest gaps."}, "notes": ["Charges from +1 to −1 were calculated, in a supercell of 84 atoms whose images lie 10.3 Å apart. There, at one mean-value k-point, away from Γ, VASP relaxed nine defect structures with PBEsol, and then, with r²SCAN, the best at each charge that the defect held. A relaxation stops, often at its first step in the second functional, once it is predicted to gain under 4 meV more in the first or 8 meV in the second, and that gain is counted. One that runs out of steps may have up to 50 meV left. The size correction (after Kumagai and Oba) uses a static permittivity of 8.0 to 15.3 by axis.", "Only the nearest neighbours are listed, so longer bonds may be left out.", "The remaining notes are on the crystal's structure and ground state.", "The gap in r²SCAN is typically 20 to 30% too narrow, by our tests."], "caution": "Some of these results are doubtful; see the notes after them.", "structure": {"cell": {"a": 6.955, "b": 7.407, "c": 8.934, "alpha": 76.84, "beta": 80.1, "gamma": 75.66}, "sites": [["Ba", "2i", 0.1027, 0.3834, 0.2434], ["Ba", "2i", 0.3673, 0.8052, 0.4173], ["P", "2i", 0.1381, 0.1213, 0.6463], ["P", "2i", 0.3775, 0.5193, 0.8172], ["Te", "2i", 0.3525, 0.8883, 0.9555], ["O", "2i", 0.0366, 0.7083, 0.3494], ["O", "2i", 0.0687, 0.9352, 0.6745], ["O", "2i", 0.199, 0.5261, 0.94], ["O", "2i", 0.2767, 0.1104, 0.7763], ["O", "2i", 0.2799, 0.149, 0.4942], ["O", "2i", 0.3302, 0.5211, 0.6568], ["O", "2i", 0.3792, 0.0726, 0.0998], ["O", "2i", 0.4476, 0.6544, 0.1439], ["O", "2i", 0.4688, 0.6999, 0.8051]], "relaxed_in": "r²SCAN", "starting_structure": "a calculated one from the Materials Project"}, "values": {"host_band_gap_eV": 5.16, "stable_charges": [1, -1], "transition_levels": [{"charges": "+1/-1", "above_valence_band_eV": 1.84, "below_conduction_band_eV": 3.32}]}, "ground_state": {"method": "r²SCAN", "program": "our DFT code", "energy_above_hull_meV_per_atom": 0, "magnetic_order": "none"}, "notes_on_the_results": {"notes": ["VASP then ran HSE06 on four of the defect's structures and on the perfect cell, with the atoms held. Those are the states that were stable in r²SCAN or might become so, and the hybrid hasn't tested any other charge. The valence-band top is the perfect cell's highest level, moved by r²SCAN's step from its k-point to the true top, and the gap of 5.2 eV is HSE06's by our DFT code. These values leave out spin–orbit coupling, which narrows the ground state's gap by 0.03 eV.", "As the Fermi level rises through the gap, the defect's charge goes from +1 to −1. (+1/−1) lies 1.84 eV above the valence-band top and 3.32 eV below the conduction-band bottom. It takes more than one electron at once (negative U), and there the charge 0 lies 0.11 eV higher.", "Counting from the valence-band top, the study from r²SCAN's energies, in the same gap, has (+1/0) unsettled at 1.52 eV; (0/−1) at 2.02 eV. That study's energy at a charge of 0 isn't plain r²SCAN's, whose self-interaction tends to spread a carrier. The trapped hole's energy is taken from its orbital, as calculated in the same structure without that carrier.", "At a charge of −1, it has 5 O at 2.05 to 2.29 Å, where Te had 5 O at 1.92 to 2.18 Å. At a charge of +1, it has 5 O at 1.90 to 1.99 Å, where Te had 5 O at 1.92 to 2.18 Å, and lies 0.5 Å off the site, and one O atom has moved 1.0 Å off its site.", "With self-interaction taken out, the study in r²SCAN traps a hole 2.02 eV from the valence-band top, at a charge of 0. Methods can differ by half an eV or more on such a carrier, even on one structure.", "HSE06 often makes so wide a gap too narrow, by a few tenths of an eV or, in the widest, by over 2 eV, so levels may lie further from one edge or both than is given, and one just inside the true gap may be missed."]}, "run_times": {"this_property": ["Our DFT code, r²SCAN single point (28 atoms, 24 k-points): 24 s on 4 vCPUs (AMD EPYC).", "Our DFT code, HSE06 single point with band energies (28 atoms, 18 k-points, bands at 3 k-points): 4.6 min on 16 vCPUs (AMD EPYC).", "Our DFT code, r²SCAN single point with band energies (28 atoms, 48 k-points, bands at 4 k-points): 13 s on 16 vCPUs (AMD EPYC).", "Our DFT code, r²SCAN DFPT Γ-point phonons, permittivity and Born charges with their ground state (28 atoms, 24 k-points, further k-points of its own for the field's response): 83 s on 16 vCPUs (AMD EPYC).", "pydefect, finite-size charge corrections, 17 runs: 2 to 3 s each on 4 vCPUs (AMD EPYC), summing to 41 s.", "Its runs, timed or not, include those on the perfect crystal, and the semilocal search for the defect's structures."]}}